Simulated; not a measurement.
{"formula": "Y2Zn3Sn", "space_group": "Pmm2", "property": "relaxed structure and formation energy", "method": {"name": "r²SCAN", "program": "dft", "known_error": "On alloys and other crystals with few anions or none in our tests, it missed measured formation enthalpies by 0.05 eV per atom and volumes by 1.5% on average. Its competing phases and elements may have used any of our builds. Put on one zero, their energies agreed within 0.13 meV per atom in nine of ten, but about one magnetic run in fifty ended in another state."}, "notes": ["A learned potential took the relaxation's first steps, and DFT finished it. No distortion of lower symmetry was looked for, except any that an order of spins or orbitals brings, so the crystal may be unstable against one.", "The values with spin–orbit coupling rest on a further run, with no atom moved. All the others leave it out.", "The hull is built from a list of measured and predicted phases of these elements, in the same method. Most of those were relaxed by a learned potential and then loosely by DFT, which in a few left the potential's cell as it was.", "In our tests the cohesive energies of 22 transition metals missed by 0.4 eV per atom on average, and a compound carries its elements' errors in proportion.", "The states at the Fermi level are averaged over about 0.1 eV.", "A label such as Y1 counts that element's sites, in the structure's order.", "The formation energy is relative to hcp Y (ferromagnetic in r²SCAN, unlike the real metal; the moments lower that metal by about 40 meV per Y atom), hcp Zn and grey Sn.", "r²SCAN puts grey tin, the reference for Sn, about 0.1 eV per atom too far below white tin, the metal (against the real difference in Mehl et al., arXiv:2010.07168). So a metal's formation energy can be about 0.1 eV too high for each Sn atom, as our fit to measured intermetallics also finds, with a wide scatter. That changes its energy above the hull only where elemental Sn is a competing phase."], "structure": {"cell": {"a": 3.7, "b": 4.453, "c": 7.774}, "sites": [["Y", "1a", 0, 0, 0], ["Y", "1b", 0, 0.5, 0.477], ["Zn", "1c", 0.5, 0, 0.3167], ["Zn", "1c", 0.5, 0, 0.6343], ["Zn", "1d", 0.5, 0.5, 0.1685], ["Sn", "1d", 0.5, 0.5, 0.8222]], "relaxed_in": "r²SCAN", "before_relaxation": {"source": "a calculated one from the Alexandria database", "space_group": "Pmm2", "cell": {"a": 3.647, "b": 4.519, "c": 7.887}, "sites": [["Y", "1a", 0, 0, 0], ["Y", "1b", 0, 0.5, 0.4777], ["Zn", "1c", 0.5, 0, 0.3162], ["Zn", "1c", 0.5, 0, 0.6342], ["Zn", "1d", 0.5, 0.5, 0.1691], ["Sn", "1d", 0.5, 0.5, 0.8223]]}}, "values": {"formation_energy_eV_per_atom": -0.532, "energy_above_hull_meV_per_atom": 43, "cohesive_energy_eV_per_atom": 3.18, "band_gap_eV": 0.0, "states_at_fermi_level_per_eV_per_atom": 0.62, "unenhanced_sommerfeld_coefficient_mJ_per_K2_per_mol_of_atoms": 1.47, "density_g_per_cm3": 6.39, "volume_Å3_per_atom": 21.35, "magnetic_order": "none", "formation_energy_with_spin_orbit_eV_per_atom": -0.532, "band_gap_with_spin_orbit_eV": 0.0, "states_at_fermi_level_with_spin_orbit_per_eV_per_atom": 0.62, "dimensions_of_bonding": 3, "is_polar": true, "nearest_neighbours_Å": {"Zn–Zn": 2.47, "Zn–Sn": 2.66, "Y–Zn": 3.03}, "neighbours": {"Y1": "8 Zn (2 at 3.08, 4 at 3.18 and 2 at 3.39 Å), 4 Sn at 3.21 Å and 2 Y at 3.70 Å", "Y2": "10 Zn (2 at 3.03, 4 at 3.14 and 4 at 3.15 Å), 2 Sn at 3.26 Å and 2 Y at 3.70 Å", "Zn1": "3 Zn (1 at 2.47 and 2 at 2.51 Å) and 6 Y (2 at 3.08 and 4 at 3.15 Å)", "Zn2": "1 Zn at 2.47 Å, 2 Sn at 2.66 Å and 6 Y (4 at 3.14 and 2 at 3.39 Å)", "Zn3": "2 Zn at 2.51 Å, 1 Sn at 2.69 Å and 6 Y (2 at 3.03 and 4 at 3.18 Å)", "Sn": "3 Zn (2 at 2.66 and 1 at 2.69 Å) and 6 Y (4 at 3.21 and 2 at 3.26 Å)"}, "shortest_distances_of_other_pairs_Å": {"Sn–Sn": 3.7}, "lowest_mixture_of_other_formulas": [{"formula": "Y2Zn5Sn", "space_group": "Cmcm", "share_of_atoms": 0.571, "formation_energy_eV_per_atom": -0.502, "structure_is_by_analogy": true}, {"formula": "Y5Sn4", "space_group": "Pnma", "share_of_atoms": 0.214, "formation_energy_eV_per_atom": -0.891, "structure_is_from": "the Materials Project"}, {"formula": "YZn2", "space_group": "Imma", "share_of_atoms": 0.214, "formation_energy_eV_per_atom": -0.453, "structure_is_by_analogy": true}], "energy_above_that_mixture_meV_per_atom": 43}, "notes_on_the_results": {"notes": ["Another structure of this formula, one from Alexandria in space group Fmmm, lies 22 meV per atom below the crystal. That structure has a formation energy of −0.553 eV per atom and 21.3 Å³ per atom, and is listed with 12 atoms in its primitive cell. On its own mesh of k-points, that structure's gap is zero in r²SCAN.", "Weak moments appear on a coarse mesh of k-points, but the finest leaves only a net 0.06 μB in its cell of 6 atoms, which counts as a trace."]}, "run_times": {"relaxation_and_ground_state": ["The learned potential PET-MAD, first guess at the structure, which DFT may not use (6 atoms): 16 s on 4 vCPUs (AMD EPYC).", "r²SCAN single point, 13 runs: from 10 s (6 atoms, 252 k-points, light settings) to 56 s (6 atoms, 252 k-points, spin-polarised, light settings) on 4 vCPUs, summing to 7.3 min.", "r²SCAN single point, 2 runs (12 atoms, spin-polarised, light settings): 10 s (128 k-points) and 10 s (126 k-points) on 16 vCPUs (AMD EPYC).", "r²SCAN relaxation, 3 runs (6 atoms, spin-polarised): from 16 s (280 k-points, 6 steps) to 67 s (700 k-points, 5 steps) on 16 vCPUs, summing to 2.1 min.", "r²SCAN single point with band energies (6 atoms, 336 k-points, bands at 293 k-points): 8 s on 16 vCPUs (AMD EPYC).", "r²SCAN single point with density of states (6 atoms, 160 k-points, 1,280-point k-mesh for the density of states): 29 s on 4 vCPUs (Intel Xeon).", "r²SCAN+SOC single point with density of states (6 atoms, 160 k-points, 1,280-point k-mesh for the density of states): 64 s on 16 vCPUs (Intel Xeon).", "Together these used 91 vCPU-minutes."]}}